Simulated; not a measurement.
{"formula": "CuPtIrS4", "space_group": "Imma", "property": "effective masses", "method": {"name": "r²SCAN without spin–orbit coupling or phonons, as the bare bands' conductivity masses, averaged over each edge's carriers at 300 K", "program": "The DFT code and BoltzTraP2 26.3.1"}, "notes": ["A carrier's mass is the harmonic mean over directions.", "The distance to the next band is the least at one k-point, among the states within 0.1 eV of the edge.", "Coordinates of k are in the reciprocal axes of the conventional cell.", "The remaining notes are on the crystal's structure and ground state.", "r²SCAN puts Cu's and Ag's filled d levels too high, so such a compound's gap is typically 0.6 to 1.1 eV too narrow, and can close."], "caution": "Some of these results are doubtful; see the notes after them.", "structure": {"cell": {"a": 7.013, "b": 7.018, "c": 9.905}, "sites": [["Cu", "4e", 0, 0.25, 0.6224], ["Pt", "4c", 0.25, 0.25, 0.25], ["Ir", "4a", 0, 0, 0], ["S", "8h", 0, 0.0183, 0.2387], ["S", "8i", 0.2273, 0.25, 0.0086]], "relaxed_in": "r²SCAN", "starting_structure": "a calculated one from the Alexandria database"}, "values": {"electron_mass_mₑ": 0.3, "electron_masses_by_direction_mₑ": {"along c": 0.24, "along b": 0.29, "along a": 0.41}, "electron_density_of_states_mass_mₑ": 0.31, "effective_density_of_conduction_states_at_300_K_per_cm3": 4.4e+18, "conduction_bottom_at": "zone-boundary point k = (0, 0, 1)", "distance_to_the_next_conduction_band_eV": 0.08, "hole_mass_mₑ": 1.2, "hole_masses_by_direction_mₑ": {"along b": 0.91, "along c": 0.96, "along a": 2.5}, "hole_density_of_states_mass_mₑ": 1.2, "effective_density_of_valence_states_at_300_K_per_cm3": 3.4e+19, "valence_top_at": "zone-boundary point k = (0, 0, 1)", "distance_to_the_next_valence_band_eV": 0.15}, "ground_state": {"method": "r²SCAN", "program": "dft", "energy_above_hull_meV_per_atom": 0, "magnetic_order": "none"}, "notes_on_the_results": {"notes": ["The gap of these bands, 0.30 eV, is well under HSE06's with spin–orbit coupling, 0.93, so a light band's mass is probably too light."], "on_the_method": {"known_error": "These bands' gap is far from HSE06's, which our tests don't cover, and a light band's mass can then be off by a factor of two or more."}}, "run_times": {"this_property": ["r²SCAN single point with band energies, 6 runs (14 atoms, 5×5×5 k-mesh): from 8 s (bands at 46 k-points) to 25 s (bands at 320 k-points) on 16 vCPUs (AMD EPYC), summing to 99 s.", "BoltzTraP2, band interpolation and Boltzmann transport (14 atoms, 6 bands, 724 irreducible k-points): 22 s on 4 vCPUs (AMD EPYC).", "Together these used 28 vCPU-minutes."]}}